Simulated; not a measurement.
{"material": "YH₂ on AlGaN₂(0001)", "family": "contacts to nitride semiconductors", "design": {"semiconductor": "AlGaN2", "face": "(0001)", "contact": "YH2"}, "name": "YH₂ on AlGaN₂(0001)", "semiconductor": "AlGaN2", "semiconductor_face": "(0001)", "contact": "YH2", "contact_structure": "relaxed from COD 9009050", "contact_space_group": "Fm-3m", "spin": "none, so any magnetic order is left out", "terminating_element": null, "segregated_element": null, "method": "Periodic cells of alternating semiconductor and contact, each with two interfaces and its own orientation of the contact, which takes the strain. The learned potential PET-MAD chose each cell's endings and arrangement. Our DFT code then relaxed all but the semiconductor's middle in r²SCAN (PAW, 480 eV). A barrier joins r²SCAN's Fermi level to the bulk's HSE06 band edges through the electrostatic potential in that middle, with spin–orbit coupling in the valence edge. It is the named face's, and the interface energy is the mean of that face's and the opposite one's. The interface energy is against the bulk semiconductor and the strained contact, whose strain energy is the learned potential's, at the chemical potentials given, which are in the middle of any range that is left free, and against the pure element for any added atoms. That with no reservoir has each cell at the potentials that favour it least, of those that the two crystals allow with the difference between the two mixed elements held as given. A relaxation has settled once its forces are under 0.12 eV/Å and the next step promises under 0.03 eV, or once they are under 0.35 eV/Å and two steps have gained under 0.03 eV.", "check_against_measurements": {"summary": "This method failed its comparison with measurements on such contacts. Against published electron barriers of 13 contacts on GaN and AlN, it was 1.16 eV off (root mean square), though studies of n-type and p-type layers differ by more than that among themselves. Within one study, the difference between two contacts was 1.00 eV off, which is worse than the 0.42 eV of predicting none. AlGaN₂, BN, most compounds and interface energies are unchecked. That comparison came before the search was made to favour stoichiometric faces, and a rerun of most of its cases was still worse than predicting none. The calculated gaps of GaN and AlN are 3.15 and 5.61 eV, against a measured 3.43 (Liu et al., MRS Proceedings) and 6.02 (Physical Review B 82, 075208, 2010). So these values are this method's, and aren't known to be a real contact's.", "properties": {}}, "notes": ["with one cell, the barrier is that of the arrangement found, and another search could give a different one", "across this face the ordered alloy is a stack of pure planes, and each face is tried with only three of its four endings, so which parent compound's layer the contact meets, and a surplus of up to a plane, needn't be a preference", "on this polar face the barrier is rough, as the potential's slope in the semiconductor's middle is followed in a straight line to the face", "every interface is clean and at 0 K; the search lets the outer 3 to 4 Å of each crystal mix, which for a reactive metal can take up most or all of the contact, as that may be only 11 Å thick", "the search is short and can miss the lowest arrangement, and the barriers have no image lowering or band bending", "the k-mesh is shifted to leave out the zone's centre, so states at a band's very edge aren't sampled; a negative barrier means that the Fermi level lies in the band, and its size is rough", "VASP supplied the band edges' small steps from the k-mesh to the true extrema, and the spin–orbit shift", "the two mixed elements' chemical potentials differ as the energies of formation of AlN and GaN do, or as nearly as the contact allows", "in choosing the cells, any more or less N than a stoichiometric face has was priced at whichever end of the semiconductor's range of chemical potentials favours it least", "AlGaN₂ is an ordered crystal, which stands for the alloy with equal parts", "the search could add or remove outer atoms, so the element that meets the contact needn't be the one that usually ends this face"], "caution": "Some of these results are doubtful; see the notes after them.", "electron_barrier_eV": 1.57, "hole_barrier_eV": 2.61, "hse06_band_gap_eV": 4.18, "interface_energy_J_per_m2": 0.16, "interface_energy_with_no_reservoir_J_per_m2": 1.19, "values_are": "means over the cells", "cells_without_a_result": 0, "barrier_standard_error_eV": 0.27, "barrier_standard_error_is": "from the 0.27 eV by which such a contact's cells usually scatter", "chemical_potentials_against_the_elements_eV": {"Al": -2.6, "Ga": -0.65, "N": -0.65, "Y": -1.22, "H": -0.61}, "cells": [{"contact_face": "(111)", "contact_strains_percent": [-1.2, -1.2], "area_angstrom2": 34.3, "formula": "H27Al16Ga20N40Y15", "electron_barrier_eV": 1.57, "hole_barrier_eV": 2.61, "interface_energy_J_per_m2": 0.16, "rough_electron_barrier_at_the_opposite_face_eV": 0.66, "k_mesh": [6, 6, 1], "largest_force_eV_per_angstrom": 0.09, "relaxation_settled": true, "thickest_mixed_layer_angstrom": 1.2, "contact_atoms": 42, "contact_atoms_over_3.6_angstrom_from_the_semiconductors": 19, "structure_from_the_learned_potential": {"lattice_angstrom": [[6.291, 0.0, 0.0], [-3.145, 5.448, 0.0], [0.596, -0.471, 38.153]], "species": ["H", "H", "H", "H", "H", "N", "H", "H", "H", "H", "Y", "Y", "Y", "N", "N", "N", "N", "Ga", "Ga", "Ga", "Ga", "N", "N", "N", "N", "Al", "Al", "Al", "Al", "N", "N", "N", "N", "Ga", "Ga", "Ga", "Ga", "N", "N", "N", "N", "Al", "Al", "Al", "Al", "N", "N", "N", "N", "Ga", "Ga", "Ga", "Ga", "N", "N", "N", "N", "Al", "Al", "Al", "Al", "N", "N", "N", "N", "Ga", "Ga", "Ga", "Ga", "Al", "N", "N", "N", "N", "Al", "Al", "Al", "Ga", "N", "N", "N", "Ga", "Ga", "N", "Ga", "N", "Y", "N", "Y", "Y", "N", "H", "H", "H", "H", "H", "Y", "Y", "Y", "H", "H", "H", "H", "H", "H", "Y", "Y", "Y", "H", "H", "H", "H", "H", "H", "H", "Y", "Y", "Y"], "cartesian_positions_angstrom": [[0.361, 3.092, -19.733], [2.556, 4.364, -19.682], [4.278, 2.408, -14.986], [1.132, 0.952, -14.846], [1.229, 4.39, -14.821], [-1.068, 4.392, -13.688], [5.666, 0.334, -13.418], [3.381, 0.918, -13.342], [0.366, 2.416, -13.253], [2.664, 3.223, -13.5], [4.525, 2.534, -12.701], [1.047, 4.36, -12.565], [1.356, 0.705, -12.366], [-0.012, 5.44, -10.663], [0.01, -0.003, -10.61], [1.558, 2.733, -10.683], [4.711, 2.723, -10.48], [3.124, 1.815, -9.871], [-0.006, 1.831, -9.845], [-1.567, 4.517, -9.824], [1.605, 4.547, -9.811], [3.132, 1.811, -7.929], [0.006, 1.815, -7.912], [-1.571, 4.545, -7.9], [1.575, 4.54, -7.904], [4.714, 2.72, -7.321], [1.571, 2.718, -7.302], [3.141, 0.005, -7.305], [0.007, 0.006, -7.3], [-0.001, 0.001, -5.431], [-1.577, 2.723, -5.443], [3.145, 0.003, -5.434], [1.572, 2.724, -5.431], [1.572, 4.542, -4.749], [3.145, 1.818, -4.749], [-1.573, 4.539, -4.753], [-0.004, 1.818, -4.751], [1.573, 4.54, -2.798], [3.145, 1.816, -2.798], [-1.573, 4.54, -2.798], [0.0, 1.816, -2.798], [0.0, 0.0, -2.226], [-1.573, 2.724, -2.226], [3.145, 0.0, -2.226], [1.573, 2.724, -2.226], [0.0, 0.0, -0.334], [-1.573, 2.724, -0.334], [3.145, 0.0, -0.334], [1.573, 2.724, -0.334], [1.573, 4.54, 0.334], [3.145, 1.816, 0.334], [-1.573, 4.54, 0.334], [0.0, 1.816, 0.334], [1.573, 4.54, 2.3], [3.145, 1.816, 2.3], [-1.573, 4.54, 2.3], [0.0, 1.816, 2.3], [0.0, 0.0, 2.872], [-1.573, 2.724, 2.872], [3.145, 0.0, 2.872], [1.573, 2.724, 2.872], [0.007, 0.007, 4.784], [-1.572, 2.728, 4.79], [3.149, 0.006, 4.78], [1.57, 2.717, 4.798], [1.574, 4.544, 5.39], [3.149, 1.814, 5.41], [-1.566, 4.548, 5.404], [-0.007, 1.818, 5.417], [4.707, 2.781, 7.93], [1.571, 4.532, 7.36], [-1.57, 4.563, 7.399], [-0.023, 1.819, 7.466], [3.159, 1.817, 7.452], [1.574, 2.742, 7.89], [3.126, 5.415, 7.92], [0.022, 5.424, 7.936], [-0.026, 1.784, 10.137], [1.572, 2.712, 9.817], [3.092, 5.39, 9.832], [0.082, 5.407, 9.86], [3.152, 1.8, 10.242], [1.596, 4.45, 10.674], [-1.584, 2.846, 9.978], [-1.557, 4.754, 10.642], [1.564, 0.232, 12.368], [0.611, 2.066, 13.418], [1.595, 4.007, 12.567], [3.596, 0.243, 13.502], [3.671, 4.048, 13.602], [4.73, 2.114, 13.873], [-0.81, 4.506, 14.877], [3.299, 5.832, 14.944], [0.772, 2.27, 15.735], [3.847, 0.197, 15.825], [3.638, 3.873, 15.913], [4.86, 2.078, 16.223], [1.669, 0.284, 16.51], [1.7, 3.893, 16.85], [2.836, 1.999, 17.249], [-0.543, 3.873, 17.252], [5.915, 0.401, 17.309], [1.664, 0.285, 18.857], [4.792, 2.114, 18.854], [0.938, 5.141, 18.417], [2.694, 2.152, 19.65], [-0.407, 3.889, 19.588], [5.819, 0.2, 19.646], [3.871, 3.909, 20.552], [3.706, 0.399, 20.369], [0.535, 1.943, 20.464], [4.688, -1.624, 20.817], [2.808, 2.107, 21.941], [-0.46, 3.911, 21.774], [5.941, 0.268, 21.937], [3.942, 3.958, 22.888], [3.756, 0.188, 22.652], [0.67, 2.197, 22.619]]}, "structure_relaxed_in_r2scan": {"lattice_angstrom": [[6.291, 0.0, 0.0], [-3.145, 5.448, 0.0], [0.644, -0.5, 38.276]], "species": ["H", "H", "H", "H", "H", "N", "H", "H", "H", "H", "Y", "Y", "Y", "N", "N", "N", "N", "Ga", "Ga", "Ga", "Ga", "N", "N", "N", "N", "Al", "Al", "Al", "Al", "N", "N", "N", "N", "Ga", "Ga", "Ga", "Ga", "N", "N", "N", "N", "Al", "Al", "Al", "Al", "N", "N", "N", "N", "Ga", "Ga", "Ga", "Ga", "N", "N", "N", "N", "Al", "Al", "Al", "Al", "N", "N", "N", "N", "Ga", "Ga", "Ga", "Ga", "Al", "N", "N", "N", "N", "Al", "Al", "Al", "Ga", "N", "N", "N", "Ga", "Ga", "N", "Ga", "N", "Y", "N", "Y", "Y", "N", "H", "H", "H", "H", "H", "Y", "Y", "Y", "H", "H", "H", "H", "H", "H", "Y", "Y", "Y", "H", "H", "H", "H", "H", "H", "H", "Y", "Y", "Y"], "cartesian_positions_angstrom": [[0.428, 3.085, -19.744], [2.607, 4.359, -19.715], [4.252, 2.378, -14.94], [1.064, 0.959, -14.724], [1.215, 4.394, -14.865], [-1.103, 4.395, -13.702], [5.429, 0.552, -13.244], [3.183, 1.03, -13.293], [0.285, 2.422, -13.205], [2.705, 3.579, -13.377], [4.431, 2.558, -12.706], [0.929, 4.397, -12.608], [1.217, 0.683, -12.466], [-0.01, 5.439, -10.62], [0.019, 0.0, -10.54], [1.556, 2.735, -10.651], [4.714, 2.723, -10.463], [3.117, 1.813, -9.883], [0.0, 1.831, -9.851], [-1.563, 4.526, -9.83], [1.606, 4.544, -9.826], [3.132, 1.811, -7.908], [0.006, 1.818, -7.888], [-1.568, 4.543, -7.877], [1.573, 4.54, -7.89], [4.714, 2.72, -7.329], [1.572, 2.72, -7.31], [3.142, 0.004, -7.311], [0.007, 0.005, -7.313], [-0.001, 0.001, -5.424], [-1.576, 2.722, -5.433], [3.147, 0.001, -5.423], [1.573, 2.726, -5.423], [1.573, 4.541, -4.755], [3.146, 1.817, -4.756], [-1.573, 4.538, -4.76], [-0.002, 1.817, -4.758], [1.573, 4.54, -2.798], [3.145, 1.816, -2.798], [-1.573, 4.54, -2.798], [0.0, 1.816, -2.798], [0.0, 0.0, -2.226], [-1.573, 2.724, -2.226], [3.145, 0.0, -2.226], [1.573, 2.724, -2.226], [0.0, 0.0, -0.334], [-1.573, 2.724, -0.334], [3.145, 0.0, -0.334], [1.573, 2.724, -0.334], [1.573, 4.54, 0.334], [3.145, 1.816, 0.334], [-1.573, 4.54, 0.334], [0.0, 1.816, 0.334], [1.573, 4.54, 2.3], [3.145, 1.816, 2.3], [-1.573, 4.54, 2.3], [0.0, 1.816, 2.3], [0.0, 0.0, 2.872], [-1.573, 2.724, 2.872], [3.145, 0.0, 2.872], [1.573, 2.724, 2.872], [0.001, 0.004, 4.755], [-1.577, 2.732, 4.763], [3.15, 0.006, 4.761], [1.573, 2.717, 4.765], [1.578, 4.539, 5.417], [3.15, 1.818, 5.441], [-1.572, 4.552, 5.428], [-0.01, 1.816, 5.432], [4.725, 2.779, 7.978], [1.579, 4.529, 7.359], [-1.564, 4.572, 7.38], [-0.027, 1.822, 7.384], [3.153, 1.818, 7.419], [1.54, 2.725, 7.945], [3.132, 5.448, 7.989], [0.031, 5.423, 7.96], [-0.123, 1.799, 10.642], [1.51, 2.68, 9.819], [3.102, 5.433, 9.853], [0.097, 5.418, 9.867], [3.134, 1.828, 10.199], [1.641, 4.421, 10.659], [-1.615, 2.871, 9.888], [-1.557, 4.737, 10.628], [1.768, 0.035, 12.442], [0.713, 1.947, 13.303], [1.782, 3.943, 12.599], [3.764, 0.137, 13.534], [3.823, 3.952, 13.662], [4.853, 2.026, 14.073], [-0.665, 4.428, 14.996], [3.51, 5.724, 14.972], [0.871, 2.163, 15.988], [3.994, 0.131, 15.932], [3.747, 3.815, 16.018], [4.985, 2.036, 16.267], [1.786, 0.224, 16.598], [1.81, 3.831, 16.965], [2.955, 1.949, 17.374], [-0.435, 3.831, 17.406], [6.033, 0.357, 17.425], [1.761, 0.239, 18.938], [4.917, 2.035, 19.056], [1.012, 5.174, 18.511], [2.806, 2.085, 19.768], [-0.31, 3.862, 19.719], [5.925, 0.184, 19.773], [3.958, 3.848, 20.651], [3.827, 0.329, 20.605], [0.638, 1.963, 20.573], [4.878, -1.604, 20.609], [2.827, 2.087, 22.057], [-0.353, 3.858, 21.879], [5.938, 0.222, 22.048], [3.999, 3.897, 22.908], [3.738, 0.176, 22.793], [0.678, 2.114, 22.726]]}}], "notes_on_the_results": {"notes": ["in cell 1 the two interfaces together hold much more N than the semiconductor's formula gives, as the search could add and remove atoms; a real contact with less N to draw on could have another barrier", "the search could add or remove atoms at the chemical potentials given, as if from a reservoir, and the interface energy includes what that gained; had the two crystals been their only source, with pure elements left over or the alloy's proportions shifted, the same cells would give 1.19 J/m², or less if those elements reacted in turn"]}, "run_times": ["structure search with the learned potential PET-MAD, 2 runs (118 to 135 atoms): 681 to 817 s each on 16 vCPUs (AMD EPYC).", "r²SCAN relaxation in our DFT code (118 atoms): 287 s on 16 vCPUs (AMD EPYC).", "r²SCAN single point in our DFT code (118 atoms): 256 s on 16 vCPUs (AMD EPYC)."]}